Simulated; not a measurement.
{"formula": "Y8CTe3S3", "space_group": "R-3m", "property": "optical response and colour of a metal", "method": {"name": "r²SCAN+rVV10", "program": "dft", "known_error": "In our tests on 21 metals, its reflectance near 633 nm missed the measured one by 4 percentage points in the median, but by 19 to 28 in copper, TiN and AuAl₂, and in an earlier test by 38 in VN."}, "notes": ["The spectrum is that of independent particles, without local fields or spin–orbit coupling. The free electrons' damping isn't calculated, but taken as 0.1 eV. The transitions between bands are smeared by 0.1 eV, and their lifetimes, which would smooth peaks and dips, are left out.", "A reflectance is a flat surface's at normal incidence, and the colour is that of its mirror reflection in daylight. They and ε are means over polarisations. The film is free-standing and has that mean ε, and the sunlight is AM1.5G. The sphere is far smaller than the wavelength, and a value for a range is a mean over photon energy. The dip is the lowest clear local minimum from 390 to 750 nm, and its place is only rough.", "The lowest plasmon is taken as the first energy at which ε₁ rises through zero with an ε₂ under 2, or under 5 if that zero is sharp. The strongest peak of energy loss can lie far higher. Over 8 eV ε₁ often grazes zero, so the plasmon can be many eV wide, and another zero could have counted. Its energy hasn't been tested against measurement."], "structure": {"cell": {"a": 7.952, "c": 20.891}, "sites": [["Y", "6c", 0, 0, 0.2662], ["Y", "18h", 0.1533, 0.8467, 0.0654], ["C", "3a", 0, 0, 0], ["Te", "9d", 0.5, 0, 0.5], ["S", "9e", 0.5, 0, 0]], "relaxed_in": "r²SCAN+rVV10", "starting_structure": "a calculated one from the Alexandria database"}, "values": {"unscreened_plasma_energy_of_free_electrons_eV": 2.56, "least_unscreened_plasma_energy_over_polarisations_eV": 1.34, "polarisation_of_plasmon_and_onset": "across c", "lowest_plasmon_eV": 16.28, "interband_onset_eV": null, "reflectance_percent": {"450 nm": 29, "550 nm": 36, "633 nm": 39, "650 nm": 41}, "permittivity_at_633_nm": {"ε1": 2.6, "ε2": 8.2}, "dip_in_reflectance": {"wavelength_nm": 410, "reflectance_percent": 22}, "interband_ε2": {"0.5 eV": 13, "0.75 eV": 23, "1 eV": 22, "1.25 eV": 16, "1.5 eV": 11, "2 eV": 8.3, "3 eV": 4.6, "5 eV": 6.1}, "colour_CIELAB": {"L*": 66, "a*": 0, "b*": 10, "C*": 10}, "sunlight_absorbed_by_an_opaque_piece_percent": 55, "daylight_through_a_10_nm_film_percent": 46, "width_of_hyperbolic_range_eV": 0.0, "absorption_of_a_small_sphere_in_water_um2_per_um3": {"400 to 700 nm": 24, "700 to 1350 nm": 8.8}, "mean_interband_ε2_from_800_to_2500_nm": 18}, "ground_state": {"method": "r²SCAN+rVV10", "program": "dft", "energy_above_hull_meV_per_atom": 77, "magnetic_order": "none"}, "notes_on_the_results": {"notes": ["The free electrons' plasma energy is 2.56 eV (3.0 across c and 1.3 along c). The plasmon is given for light polarised across c, where the crystal conducts best. That polarisation's ε₁ first rises through zero at 0.64 eV, but with an ε₂ of 25 that is too damped to count as a plasmon. The lowest zero that is sharp, or has little loss, is the plasmon at 16.28 eV.", "Up to 8 eV, the mean ε₂ of the transitions between bands has local peaks of 25 at 0.9 eV and 7.6 at 6.4 eV. For light polarised across c, the ε₂ of the transitions between bands is already over 1 at 0.3 eV, the lowest energy that is looked at, so no onset is given. A clear window, in which it stays under 1 just above the plasmon, is looked for only where the plasmon lies under 5 eV.", "At 633 nm, by axis, ε is −0.97 + 5.8i across c and 9.7 + 13i along c. Depending on the polarisation, it reflects 37% across c and 41% along c, a contrast of 4 points.", "Between 0.5 and 5 eV, a small sphere of it in water absorbs with its most prominent peak at 2.76 eV, where its cross-section for each volume is 28 μm² per μm³ and ε is 0.17 + 8.1i for the polarisation that absorbs most. By 5 eV that cross-section has risen further, to 41. The sphere's plasmon needs ε₁ near −3.5 and a small ε₂.", "From 0.84 eV to 2.09 eV, ε₁ is negative for one polarisation and positive for another, and that is the widest of several such stretches. But to count as hyperbolic it has to be larger in size than ε₂ in both, and no such range is 0.05 eV wide. Within that stretch it comes nearest at 1.52 eV, where ε is −7.4 + 11i across c and 9.7 + 13i along c."]}, "run_times": {"this_property": ["r²SCAN+rVV10 single point with independent-particle optics (15 atoms, 196 k-points, 225 bands, k·p interpolation between the k-points): 38 s on 16 vCPUs (AMD EPYC)."]}}